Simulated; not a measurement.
{"formula": "YRhSi", "space_group": "Pnma", "property": "optical response and colour of a metal", "method": {"name": "r²SCAN", "program": "dft", "known_error": "In our tests on 21 metals, its reflectance near 633 nm missed the measured one by 4 percentage points in the median, but by 19 to 28 in copper, TiN and AuAl₂, and in an earlier test by 38 in VN."}, "notes": ["The spectrum is that of independent particles, without local fields or spin–orbit coupling. The free electrons' damping isn't calculated, but taken as 0.1 eV. The transitions between bands are smeared by 0.1 eV, and their lifetimes, which would smooth peaks and dips, are left out.", "A reflectance is a flat surface's at normal incidence, and the colour is that of its mirror reflection in daylight. They and ε are means over polarisations. The film is free-standing and has that mean ε, and the sunlight is AM1.5G. The sphere is far smaller than the wavelength, and a value for a range is a mean over photon energy. The dip is the lowest clear local minimum from 390 to 750 nm, and its place is only rough.", "The lowest plasmon is taken as the first energy at which ε₁ rises through zero with an ε₂ under 2, or under 5 if that zero is sharp. The strongest peak of energy loss can lie far higher. Over 8 eV ε₁ often grazes zero, so the plasmon can be many eV wide, and another zero could have counted. Its energy hasn't been tested against measurement."], "structure": {"cell": {"a": 6.895, "b": 4.229, "c": 7.399}, "sites": [["Y", "4c", -0.0001, 0.25, 0.1907], ["Rh", "4c", 0.3477, 0.25, 0.9317], ["Si", "4c", 0.2025, 0.25, 0.6027]], "relaxed_in": "r²SCAN", "starting_structure": "a calculated one from the Materials Project"}, "values": {"unscreened_plasma_energy_of_free_electrons_eV": 2.98, "least_unscreened_plasma_energy_over_polarisations_eV": 2.48, "polarisation_of_plasmon_and_onset": "along b", "lowest_plasmon_eV": 16.37, "interband_onset_eV": null, "reflectance_percent": {"450 nm": 44, "550 nm": 47, "633 nm": 42, "650 nm": 42}, "permittivity_at_633_nm": {"ε1": 6.7, "ε2": 14}, "dip_in_reflectance": {"wavelength_nm": 650, "reflectance_percent": 42}, "interband_ε2": {"0.5 eV": 33, "0.75 eV": 33, "1 eV": 32, "1.25 eV": 22, "1.5 eV": 18, "2 eV": 14, "3 eV": 12, "5 eV": 7.4}, "colour_CIELAB": {"L*": 73, "a*": -3, "b*": 2, "C*": 3}, "sunlight_absorbed_by_an_opaque_piece_percent": 51, "daylight_through_a_10_nm_film_percent": 28, "width_of_hyperbolic_range_eV": 0.0, "absorption_of_a_small_sphere_in_water_um2_per_um3": {"400 to 700 nm": 15, "700 to 1350 nm": 6.7}, "mean_interband_ε2_from_800_to_2500_nm": 27}, "ground_state": {"method": "r²SCAN", "program": "dft", "energy_above_hull_meV_per_atom": 0, "magnetic_order": "none"}, "notes_on_the_results": {"notes": ["The free electrons' plasma energy is 2.98 eV (2.5 along a, 3.5 along b and 2.8 along c). The plasmon is given for light polarised along b, where the crystal conducts best. That polarisation's ε₁ first rises through zero at 0.68 eV, but with an ε₂ of 22 that is too damped to count as a plasmon. The lowest zero that is sharp, or has little loss, is the plasmon at 16.37 eV.", "Up to 8 eV, the mean ε₂ of the transitions between bands has a local peak of 36 at 0.4 eV. For light polarised along b, the ε₂ of the transitions between bands is already over 1 at 0.3 eV, the lowest energy that is looked at, so no onset is given. A clear window, in which it stays under 1 just above the plasmon, is looked for only where the plasmon lies under 5 eV.", "At 633 nm, depending on the polarisation, it reflects 40% along a, 43% along b and 43% along c, a contrast of 3 points.", "The absorption of a small sphere of it in water has no strong, clear peak between 0.5 and 5 eV, but rises to 53 μm² per μm³ by 5 eV. The sphere's plasmon needs ε₁ near −3.5 and a small ε₂.", "From 1.00 eV to 1.53 eV, ε₁ is negative for one polarisation and positive for another, and that is the widest of several such stretches. But to count as hyperbolic it has to be larger in size than ε₂ in both, and no such range is 0.05 eV wide. Within that stretch it comes nearest at 1.16 eV, where ε is 2.0 + 29i along a, 5.1 + 19i along b and −7.3 + 28i along c."]}, "run_times": {"this_property": ["r²SCAN single point with independent-particle optics (12 atoms, 300 k-points, 104 empty bands): 19 min on 4 vCPUs (AMD EPYC)."]}}